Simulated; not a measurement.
{"formula": "Tl3Er2TmTe6", "space_group": "C2/m", "property": "band gap", "method": {"name": "HSE06, without phonons or spin–orbit coupling, but for the values that name the coupling", "program": "our DFT code", "known_error": "In our tests on six semiconductors with 4f electrons in the core, HSE06's gap was narrower than the measured one, mostly an edge of absorption, by 0.35 eV on average and by up to 0.6."}, "notes": ["HSE06's band edges were sought on its k-mesh, at points where the ground state's bands lie at or near their edges, and where its own levels pointed to a narrower gap. So a place that symmetry doesn't fix is usually taken from those bands, and is only rough.", "Real 4f levels can lie within the gap, and absorb light below it.", "Coordinates of k are in the reciprocal axes of the conventional cell.", "The remaining notes are on the crystal's structure and ground state.", "Er and Tm are calculated as trivalent, with their 4f electrons held in the core, so those moments and levels are left out. Their PAW files are pslibrary's, regenerated with an added f projector that was set by agreement with VASP.", "Tm's empty 4f level may really lie below the conduction band, and narrow the gap.", "The ground state's values with spin–orbit coupling are our DFT code's without it, plus the changes that VASP finds in r²SCAN, since our DFT code can't add it with our PAW files that hold 4f electrons in the core."], "caution": "The crystal's structure or ground state is in some doubt; see the notes after the results.", "structure": {"cell": {"a": 7.56, "b": 13.094, "c": 8.476, "beta": 107.29}, "sites": [["Tl", "2a", 0, 0, 0], ["Tl", "4g", 0, 0.3329, 0], ["Er", "4h", 0, 0.1666, 0.5], ["Tm", "2d", 0, 0.5, 0.5], ["Te", "4i", 0.2387, 0, 0.713], ["Te", "8j", 0.237, 0.3338, 0.7126]], "relaxed_in": "r²SCAN+rVV10", "starting_structure": "a calculated one from the Alexandria database"}, "values": {"band_gap_eV": 0.96, "gap_type": "indirect", "valence_top_at": "zone-boundary point k = (0, 0, 0.5)", "conduction_bottom_at": "near k = (0.08, 1, −0.16)", "least_direct_gap_eV": 1.5, "least_direct_gap_at": "near k = (0, 0.1, 0.5)", "band_gap_with_spin_orbit_eV": 0.83, "least_direct_gap_with_spin_orbit_eV": 1.24}, "ground_state": {"method": "r²SCAN+rVV10", "program": "our DFT code", "energy_above_hull_meV_per_atom": 0, "band_gap_eV": 0.76, "band_gap_with_spin_orbit_eV": 0.62, "magnetic_order_without_4f_moments": "none"}, "notes_on_the_results": {"notes": ["The gap with spin–orbit coupling is HSE06's, less the 0.13 eV that the coupling takes from the gap in VASP's r²SCAN on this structure. That is only an estimate, and may be too wide, since VASP's band edges weren't searched for. The least direct gap with it is estimated in the same way. The coupling can't be added in our DFT code, since our PAW files with 4f electrons in the core are only scalar-relativistic.", "The remaining notes are on the crystal's structure and ground state.", "The ground state's band edges weren't searched for again with spin–orbit coupling, so its gap with that may be too wide."]}, "run_times": {"this_property": ["Our DFT code, HSE06 single point with band energies (12 atoms, 36 k-points, bands at 8 k-points): 6.1 min on 16 vCPUs (Intel Xeon)."]}}